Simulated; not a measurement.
{"formula": "Hf3TiSi4", "space_group": "Pm", "property": "surface energy and work function", "of": {"face": "(0 0 1)", "terminations": ["Ti, with Si at 0.88 Å beneath it as cut", "Hf, with Si at 0.83 Å beneath it as cut"]}, "method": {"name": "r²SCAN on a slab", "program": "dft", "known_error": "In our r²SCAN tests, work functions were 0.2 eV too low on average and up to 0.7 (37 faces of 16 crystals), and five elements' mean surface energies within 21% of measurement; compounds' are untested."}, "notes": ["The surface stress is rough: in our test on one face of a metal, it went from 0.8 to 1.9 N/m with the mesh and the thickness.", "The cut breaks 25.8 Hf–Ti (3.33 to 3.64 Å), 15.5 Hf–Si (2.66 to 2.83 Å), 15.5 Ti–Si (2.63 to 2.81 Å) and 5.2 Hf–Hf (3.61 Å) bonds per nm², for the two new faces together.", "The slab's two sides differ, so its energy and stress are their means, and any pair of numbers is in the order of the terminations.", "The slab is bare and stoichiometric. A learned potential (PET-OMat) chose its cut and starting positions, from which r²SCAN relaxed it, with its middle held. A reconstruction may have been missed, and no other thickness was tried.", "The values leave out spin–orbit coupling."], "structure": {"cell": {"a": 5.18, "b": 3.734, "c": 6.791, "beta": 90.43}, "sites": [["Hf", "1a", 0, 0, 0], ["Hf", "1a", 0.2456, 0, 0.4992], ["Hf", "1b", 0.499, 0.5, 0.8507], ["Ti", "1b", 0.7484, 0.5, 0.3504], ["Si", "1a", 0.5194, 0, 0.1404], ["Si", "1a", 0.7334, 0, 0.6218], ["Si", "1b", 0.0082, 0.5, 0.7144], ["Si", "1b", 0.2336, 0.5, 0.2207]], "relaxed_in": "r²SCAN", "starting_structure": "a calculated one from the Open Quantum Materials Database", "slab": {"atoms": 16, "thickness_A": 13.6, "surface_cell": {"a": 3.73, "b": 5.18, "gamma": 90.0}}}, "values": {"mean_surface_energy_J_per_m2": 2.44, "work_function_eV": [2.98, 2.77], "mean_tensile_surface_stress_averaged_over_directions_N_per_m": -0.4, "outer_atoms_move_out_from_slab_middle_A": [{"Ti": -0.41}, {"Hf": -0.23}]}, "ground_state": {"method": "r²SCAN", "program": "dft", "energy_above_hull_meV_per_atom": 15, "magnetic_order": "none"}, "notes_on_the_results": {"notes": ["Another cut of this face gives 2.46 J/m², as the mean of its two sides."]}, "run_times": {"this_property": ["The learned potential PET-OMat, first guess at the structure, which DFT may not use (8 atoms): 6 s on 4 vCPUs (AMD EPYC).", "The learned potential PET-OMat, screening and relaxations of candidate slabs, 3 runs (at most 112 atoms): from 37 s (1 face) to 5.5 min (15 faces) on 16 vCPUs, summing to 7.0 min.", "r²SCAN relaxation in a fixed cell, 5 runs (cell with vacuum): from 21 s (16 atoms, 70 k-points, 6 steps) to 2.0 min (24 atoms, 60 k-points, 5 steps) on 16 vCPUs, summing to 4.9 min.", "r²SCAN single point, 9 runs: from 22 s (8 atoms, 1,650 k-points) to 86 s (40 atoms, 66 k-points, cell with vacuum) on 16 vCPUs, summing to 6.3 min.", "Together these used 4.9 vCPU-hours.", "These runs were for 5 cuts of its faces together."]}}